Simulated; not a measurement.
{"formula": "La2CP", "space_group": "P1", "property": "surface energy and work function", "of": {"face": "(1 0 0)", "terminations": ["La, with 2 P at 0.33 Å beneath it as cut", "La, with P at 0.56 Å and La at 0.98 Å beneath it as cut"]}, "method": {"name": "r²SCAN on a slab", "program": "dft", "known_error": "In our r²SCAN tests, work functions were 0.2 eV too low on average and up to 0.7 (37 faces of 16 crystals), and five elements' mean surface energies within 21% of measurement; compounds' are untested."}, "notes": ["The surface stress is rough: in our test on one face of a metal, it went from 0.8 to 1.9 N/m with the mesh and the thickness.", "The slab's two sides differ, so its energy and stress are their means, and any pair of numbers is in the order of the terminations.", "The slab is bare and stoichiometric. A learned potential (PET-OMat) chose its cut and starting positions, from which r²SCAN relaxed it, with its middle held. A reconstruction may have been missed, and no other thickness was tried."], "caution": "Some of these results are doubtful; see the notes after them.", "structure": {"cell": {"a": 8.904, "b": 8.953, "c": 9.119, "alpha": 90.45, "beta": 90.08, "gamma": 90.12}, "sites": [["La", "1a", 0, 0, 0], ["La", "1a", -0.0015, 0.8946, 0.5736], ["La", "1a", 0.1202, 0.2549, 0.3556], ["La", "1a", 0.1241, 0.6431, 0.2377], ["La", "1a", 0.2152, 0.2565, 0.7226], ["La", "1a", 0.2327, 0.632, 0.8227], ["La", "1a", 0.3609, 0.8892, 0.4821], ["La", "1a", 0.3678, 0.9911, 0.1188], ["La", "1a", 0.4609, 0.5245, 0.4767], ["La", "1a", 0.4922, 0.4099, 0.1062], ["La", "1a", 0.6023, 0.7616, 0.8584], ["La", "1a", 0.6406, 0.1417, 0.7161], ["La", "1a", 0.7242, 0.7685, 0.231], ["La", "1a", 0.7514, 0.1402, 0.3472], ["La", "1a", 0.8679, 0.3784, 0.968], ["La", "1a", 0.8832, 0.5085, 0.5957], ["C", "1a", 0.123, 0.9496, 0.2659], ["C", "1a", 0.1607, 0.6479, 0.5383], ["C", "1a", 0.1684, 0.4954, 0.5107], ["C", "1a", 0.4244, 0.6778, 0.238], ["C", "1a", 0.4448, 0.7043, 0.0919], ["C", "1a", 0.9214, 0.2383, 0.73], ["C", "1a", 0.9239, 0.1931, 0.5861], ["C", "1a", 0.9738, 0.9196, 0.2831], ["P", "1a", 0.1823, 0.3221, 0.0422], ["P", "1a", 0.2981, 0.953, 0.7958], ["P", "1a", 0.4391, 0.2007, 0.4164], ["P", "1a", 0.5392, 0.4453, 0.7849], ["P", "1a", 0.6782, 0.08, 0.0327], ["P", "1a", 0.6774, 0.8325, 0.5467], ["P", "1a", 0.8011, 0.4571, 0.2844], ["P", "1a", 0.9245, 0.6977, 0.9096]], "relaxed_in": "r²SCAN", "starting_structure": "a calculated one from the Materials Project", "slab": {"atoms": 64, "thickness_A": 17.8, "surface_cell": {"a": 8.95, "b": 9.12, "gamma": 90.5}}}, "values": {"mean_surface_energy_J_per_m2": 0.97, "work_function_eV": [2.87, 2.18], "mean_tensile_surface_stress_averaged_over_directions_N_per_m": 0.7, "outer_atoms_move_out_from_slab_middle_A": [{"La": -0.71}, {"La": -0.28}]}, "ground_state": {"method": "r²SCAN", "program": "dft", "energy_above_hull_meV_per_atom": 8, "magnetic_order": "none"}, "notes_on_the_results": {"notes": ["Relaxing moves La atoms by up to 1.6 Å, so the values are of a face that has rearranged, and may no longer end as it was cut.", "The cut breaks 18.4 La–P (2.90 to 3.56 Å), 12.2 La–La (3.57 to 4.01 Å) and 2.4 La–C (2.79 to 2.85 Å) bonds per nm², for the two new faces together.", "Another cut of this face gives 0.9 J/m², as the mean of its two sides."]}, "run_times": {"this_property": ["The learned potential PET-OMat, first guess at the structure, which DFT may not use (32 atoms): 11 s on 4 vCPUs (Intel Xeon).", "The learned potential PET-OMat, screening and relaxations of candidate slabs, 4 runs: from 60 s (at most 112 atoms, 1 face) to 6.2 min (at most 200 atoms, 3 faces) on 16 vCPUs, summing to 14 min.", "r²SCAN relaxation in a fixed cell, 6 runs (64 atoms, cell with vacuum): from 7.0 min (20 k-points, 9 steps) to 12 min (25 k-points, 9 steps) on 16 vCPUs (Intel Xeon), summing to 59 min.", "r²SCAN single point, 9 runs: from 6.1 min (32 atoms, 336 k-points) to 12 min (64 atoms, 49 k-points, cell with vacuum) on 16 vCPUs (Intel Xeon), summing to 71 min.", "Together these used 38 vCPU-hours.", "These runs were for 6 cuts of its faces together."]}}